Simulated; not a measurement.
{"formula": "La2ScPd4Ga3", "space_group": "P-4m2", "property": "optical response and colour of a metal", "method": {"name": "r²SCAN", "program": "dft", "known_error": "In our tests on 21 metals, its reflectance near 633 nm missed the measured one by 4 percentage points in the median, but by 19 to 28 in copper, TiN and AuAl₂, and in an earlier test by 38 in VN."}, "notes": ["The spectrum is that of independent particles, without local fields or spin–orbit coupling. The free electrons' damping isn't calculated, but taken as 0.1 eV. The transitions between bands are smeared by 0.1 eV, and their lifetimes, which would smooth peaks and dips, are left out.", "A reflectance is a flat surface's at normal incidence, and the colour is that of its mirror reflection in daylight. They and ε are means over polarisations. The film is free-standing and has that mean ε, and the sunlight is AM1.5G. The sphere is far smaller than the wavelength, and a value for a range is a mean over photon energy. The dip is the lowest clear local minimum from 390 to 750 nm, and its place is only rough.", "r²SCAN misplaces the f levels of La, so the transitions from or to them are unreliable.", "The lowest plasmon is taken as the first energy at which ε₁ rises through zero with an ε₂ under 2, or under 5 if that zero is sharp. The strongest peak of energy loss can lie far higher. Over 8 eV ε₁ often grazes zero, so the plasmon can be many eV wide, and another zero could have counted. Its energy hasn't been tested against measurement."], "structure": {"cell": {"a": 4.281, "c": 11.037}, "sites": [["La", "2g", 0, 0.5, 0.2634], ["Sc", "1a", 0, 0, 0], ["Pd", "1c", 0.5, 0.5, 0.5], ["Pd", "1d", 0, 0, 0.5], ["Pd", "2g", 0, 0.5, 0.8527], ["Ga", "1b", 0.5, 0.5, 0], ["Ga", "2g", 0, 0.5, 0.622]], "relaxed_in": "r²SCAN", "starting_structure": "a calculated one from the Alexandria database"}, "values": {"unscreened_plasma_energy_of_free_electrons_eV": 3.58, "least_unscreened_plasma_energy_over_polarisations_eV": 1.76, "polarisation_of_plasmon_and_onset": "across c", "lowest_plasmon_eV": 11.66, "interband_onset_eV": null, "reflectance_percent": {"450 nm": 42, "550 nm": 54, "633 nm": 54, "650 nm": 54}, "permittivity_at_633_nm": {"ε1": -3.5, "ε2": 14}, "dip_in_reflectance": {"wavelength_nm": 400, "reflectance_percent": 38}, "interband_ε2": {"0.5 eV": 92, "0.75 eV": 48, "1 eV": 36, "1.25 eV": 29, "1.5 eV": 20, "2 eV": 14, "3 eV": 8.6, "5 eV": 7.7}, "plasmonic_quality_−ε1/ε2_at_633_nm": 0.25, "colour_CIELAB": {"L*": 78, "a*": -2, "b*": 11, "C*": 11}, "sunlight_absorbed_by_an_opaque_piece_percent": 40, "daylight_through_a_10_nm_film_percent": 34, "width_of_hyperbolic_range_eV": 0.0, "absorption_of_a_small_sphere_in_water_um2_per_um3": {"400 to 700 nm": 24, "700 to 1350 nm": 5.9}, "mean_interband_ε2_from_800_to_2500_nm": 41}, "ground_state": {"method": "r²SCAN", "program": "dft", "energy_above_hull_meV_per_atom": 31, "magnetic_order": "none"}, "notes_on_the_results": {"notes": ["The free electrons' plasma energy is 3.58 eV (4.2 across c and 1.8 along c). The plasmon is given for light polarised across c, where the crystal conducts best. That polarisation's ε₁ first rises through zero at 2.77 eV, but with an ε₂ of 8.9 that is too damped to count as a plasmon. The lowest zero that is sharp, or has little loss, is the plasmon at 11.66 eV.", "For light polarised across c, the ε₂ of the transitions between bands is already over 1 at 0.3 eV, the lowest energy that is looked at, so no onset is given. A clear window, in which it stays under 1 just above the plasmon, is looked for only where the plasmon lies under 5 eV.", "At 633 nm, by axis, ε is −0.93 + 14i across c and −8.7 + 14i along c. Depending on the polarisation, it reflects 49% across c and 63% along c, a contrast of 14 points.", "The absorption of a small sphere of it in water has no strong, clear peak between 0.5 and 5 eV, but rises to 65 μm² per μm³ by 5 eV. The sphere's plasmon needs ε₁ near −3.5 and a small ε₂.", "From 0.3 eV, the lowest energy that is looked at, to 0.60 eV, ε₁ is negative for one polarisation and positive for another, and that is the widest of several such stretches. But to count as hyperbolic it has to be larger in size than ε₂ in both, and no such range is 0.05 eV wide. Within that stretch it comes nearest at 0.32 eV, where ε is −141 + 152i across c and 74 + 123i along c."]}, "run_times": {"this_property": ["r²SCAN single point with independent-particle optics (10 atoms, 294 k-points, 147-point k-mesh for the optics, 184 bands, k·p interpolation between the k-points): 2.0 min on 4 vCPUs (AMD EPYC)."]}}